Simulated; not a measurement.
{"material": "amorphous SiO₂/largely crystalline HfO₂ with an oxide layer of 75% Zr and 25% Mg", "family": "dipole layers between amorphous silica and largely crystalline hafnia", "design": {"dopant": "Mg", "codopant": "Zr", "share": 75}, "added_cations_1e14_per_cm2": {"Mg": 1.81, "Zr": 5.44}, "method": "Learned potentials made this structure. NEP89 quenched the two films, and PET-MAD relaxed them, and then, with every mass set to 25 u, melted the middle of the stack at 5000 K, held it at 3200 K for 4.5 ps, cooled it to 1400 K in 9 ps and then to 100 K, and relaxed it. r²SCAN at 500 eV (PAW, Γ point, dipole correction) then relaxed it for up to 12 steps, towards 0.12 eV/Å. Atoms tagged 0 stayed where the potentials put them, and those tagged 2 moved as one body. The undoped stacks' and crystalline oxides' values were calculated beforehand in the DFT code, with the same PAW files. A threshold shift is the vacuum step of a blank, which is the same stack with a layer of HfO₂, less this stack's.", "check_against_measurements": "This method missed its check: for six elements, differences between mean shifts were 0.32 V off, where 0.25 was allowed and predicting no change gives 0.44. That supports a large change's direction, and not its size. The other quantities are unchecked. No measured shift was compared for Zr.", "limits": "There is no silicon channel, gate metal or fixed charge, and the layer was put at the interface by hand. The potentials have no explicit long-range electrostatics. PET-MAD's energies favour large dipoles more than r²SCAN's do, so it probably exaggerates differences between layers. The slab's free faces can set its gap. The melt's height is fixed by an assumed volume for each oxide, which the added thickness mostly repeats.", "note": "This is one small glass. Its step scatters from glass to glass by 0.6 to 1.2 V, depending on the layer, so only the mean of many is a prediction. A state's shares are as the DFT code divides it among the atoms, and another division would give other shares.", "zero_of_the_shifts": "The blank only adds HfO₂ to HfO₂, which should shift nothing, yet its vacuum step lies 0.26 ± 0.05 V from that of the stack with no layer, for an unknown cause. So the zero of these shifts is unsure by about that much, and those from the blank were mostly more negative than the measured ones. This layer's mean shift is negative from the blank and positive from the stack with no layer, so the calculation doesn't show which way it moves a threshold.", "threshold_shift_of_all_cells_V": {"mean": -0.092, "standard_error": 0.061, "cells": 128, "mean_from_the_stack_with_no_layer": 0.173}, "r2SCAN": {"vacuum_step_hafnia_less_silica_eV": -1.572, "slab_gap_eV": 4.246, "highest_filled_state_shares": {"Si": 0.01, "O": 0.95, "Hf": 0.02, "Zr": 0.01, "Mg": 0.0}, "lowest_empty_state_shares": {"Si": 0.0, "O": 0.4, "Hf": 0.55, "Zr": 0.05, "Mg": 0.0}, "threshold_shift_V": -0.52, "largest_force_left_eV_per_angstrom": 0.147, "dopants": {"Mg": {"effective_coordination_number": 4.11, "oxygen_bond_angstrom": 2.03, "share_of_its_oxygens_on_Si": 0.7, "share_of_its_oxygens_on_Hf": 0.3}, "Zr": {"effective_coordination_number": 5.05, "oxygen_bond_angstrom": 2.082, "share_of_its_oxygens_on_Si": 0.3, "share_of_its_oxygens_on_Hf": 0.59}}, "Si_O_Si_bridges": 41, "oxygens_on_one_Si": 14, "O_O_bonds": 0}, "structure_from_the_learned_potentials": {"cell_angstrom": [10.5, 10.5, 29.0], "elements": "Si O Si Si Si O O O O Si O O Si O O O O O Si O O Si O O Si Si O Si O Si O O O O Si O O Si O Si O O O Si Si O Si Si Si O Si O O O Si O O O O O O O O Si O O O O O Si O O O Hf Hf Hf Hf Hf Hf O Hf O Hf O O O O O Hf Hf O O O O Hf O O O Hf O O O O O Hf O O O O Hf Hf Hf Hf O O O O O O O O Hf O Hf O O O Hf O O O O Hf O O O O Hf O Hf O O Hf O Zr O O O O Zr O Mg O Zr O O Zr Mg O O Zr O O O Zr O", "tags": "1111011000111011111000110010011000100100011110010011110001100100001101111212212111112121222112222111121212112122121122111121122111221122222212221111111111111111111111", "positions_angstrom": [[6.151, 0.812, 14.666], [8.821, 10.419, 12.168], [5.817, 8.423, 13.988], [2.415, 7.53, 9.626], [8.864, 7.868, 6.416], [3.583, 1.028, 18.008], [1.558, 6.8, 10.805], [5.533, 2.681, 6.754], [7.373, 4.471, 6.114], [2.384, 2.802, 8.97], [2.893, 0.102, 12.51], [9.147, 3.903, 10.28], [5.261, 5.15, 11.938], [10.433, 10.126, 8.645], [2.965, 8.78, 10.527], [8.794, 1.205, 9.874], [9.709, 6.902, 10.032], [3.33, 1.728, 9.771], [8.215, 7.359, 9.478], [9.747, 3.645, 5.465], [7.304, 3.575, 8.558], [9.928, 2.061, 5.845], [6.576, 6.066, 12.197], [8.301, 6.526, 15.762], [4.35, 5.27, 8.874], [6.373, 3.944, 7.264], [10.385, 2.177, 11.804], [0.784, 9.171, 7.633], [3.167, 4.187, 8.755], [0.057, 6.43, 11.344], [9.64, 6.854, 12.628], [6.188, 0.344, 5.735], [8.029, 0.079, 7.58], [1.421, 7.861, 8.318], [0.07, 3.557, 10.925], [2.064, 2.247, 7.506], [4.922, 0.519, 8.088], [6.234, 2.266, 11.972], [10.311, 8.581, 6.496], [8.949, 4.845, 6.247], [3.718, 6.763, 8.953], [2.169, 6.613, 14.723], [5.034, 4.619, 15.586], [8.416, 4.607, 9.055], [4.774, 0.992, 9.657], [1.906, 10.106, 6.949], [2.13, 1.106, 6.373], [9.0, 1.343, 11.465], [5.07, 1.144, 6.588], [5.334, 5.141, 7.605], [3.799, 9.559, 11.68], [3.058, 9.106, 14.94], [5.896, 1.928, 10.411], [7.534, 5.881, 9.457], [7.746, 10.481, 5.975], [3.649, 1.097, 5.789], [9.071, 6.394, 5.742], [5.01, 5.03, 10.334], [5.592, 3.619, 12.439], [9.815, 1.931, 7.474], [0.899, 1.515, 5.374], [4.95, 10.232, 10.689], [9.45, 4.824, 7.804], [9.256, 0.728, 8.413], [8.181, 7.773, 7.902], [7.981, 8.925, 5.535], [0.415, 4.856, 11.768], [7.864, 2.319, 12.139], [8.751, 1.072, 5.258], [1.729, 8.152, 14.989], [7.5, 8.471, 10.288], [1.07, 3.103, 9.782], [5.314, 9.081, 19.852], [7.035, 9.159, 23.313], [5.301, 7.612, 18.467], [8.785, 6.575, 22.214], [5.282, 1.323, 22.212], [3.436, 4.902, 19.552], [5.282, 6.572, 22.215], [6.918, 8.735, 17.937], [7.025, 5.008, 19.591], [1.209, 8.275, 16.535], [8.646, 2.373, 18.022], [1.897, 3.942, 16.09], [1.781, 10.454, 23.683], [7.041, 1.064, 18.152], [0.038, 5.166, 21.735], [3.708, 3.549, 18.033], [0.034, 9.162, 23.314], [1.782, 6.573, 22.219], [0.03, 10.416, 21.73], [1.884, 1.069, 20.122], [5.274, 3.834, 19.934], [3.531, 10.411, 21.728], [0.034, 3.91, 23.316], [7.034, 2.436, 21.924], [1.781, 2.76, 23.739], [5.329, 6.348, 20.066], [7.912, 6.432, 13.597], [4.888, 8.717, 12.642], [8.652, 6.281, 20.13], [8.785, 8.011, 23.741], [0.072, 1.56, 18.037], [5.282, 10.452, 23.684], [7.237, 10.096, 19.514], [0.034, 7.692, 21.924], [10.443, 6.671, 18.169], [1.485, 3.988, 19.072], [8.781, 10.452, 23.688], [3.527, 10.258, 19.624], [8.784, 1.324, 22.214], [3.534, 9.159, 23.312], [0.093, 0.133, 19.583], [1.783, 8.013, 23.742], [5.196, 1.094, 20.075], [0.582, 8.945, 14.103], [7.035, 10.409, 21.728], [3.532, 7.686, 21.926], [8.997, 9.219, 16.049], [3.542, 6.395, 18.156], [3.796, 8.96, 17.772], [3.825, 10.386, 16.222], [0.033, 2.444, 21.921], [1.956, 2.655, 17.454], [1.789, 6.329, 20.082], [7.034, 7.686, 21.925], [8.78, 5.202, 23.686], [1.829, 7.552, 18.229], [5.591, 9.745, 14.984], [9.133, 9.262, 19.054], [5.283, 2.76, 23.738], [3.53, 5.159, 21.732], [10.439, 5.268, 19.629], [8.925, 3.897, 19.299], [7.031, 5.16, 21.73], [3.532, 2.437, 21.925], [5.281, 5.201, 23.688], [3.532, 3.908, 23.316], [8.785, 2.76, 23.741], [1.78, 1.325, 22.21], [5.188, 1.459, 15.796], [5.284, 8.011, 23.739], [7.034, 3.908, 23.314], [1.783, 5.203, 23.695], [6.951, 4.844, 16.09], [2.304, 1.139, 15.78], [5.795, 1.08, 13.057], [6.813, 6.188, 17.899], [1.668, 9.175, 19.367], [3.23, 4.848, 14.609], [6.791, 3.647, 17.929], [8.749, 2.698, 14.44], [7.791, 4.519, 14.21], [9.334, 9.95, 14.23], [2.521, 3.079, 13.634], [7.388, 8.672, 13.463], [1.817, 1.339, 13.795], [6.945, 9.508, 11.666], [5.934, 7.025, 14.701], [3.988, 5.514, 12.844], [8.692, 7.808, 17.312], [7.729, 0.978, 14.78], [8.63, 3.281, 16.306], [10.3, 1.257, 14.265], [5.282, 2.363, 18.486], [8.794, 1.091, 20.076]]}, "structure_after_r2SCAN": {"cell_angstrom": [10.5, 10.5, 29.0], "elements": "Si O Si Si Si O O O O Si O O Si O O O O O Si O O Si O O Si Si O Si O Si O O O O Si O O Si O Si O O O Si Si O Si Si Si O Si O O O Si O O O O O O O O Si O O O O O Si O O O Hf Hf Hf Hf Hf Hf O Hf O Hf O O O O O Hf Hf O O O O Hf O O O Hf O O O O O Hf O O O O Hf Hf Hf Hf O O O O O O O O Hf O Hf O O O Hf O O O O Hf O O O O Hf O Hf O O Hf O Zr O O O O Zr O Mg O Zr O O Zr Mg O O Zr O O O Zr O", "tags": "1111011000111011111000110010011000100100011110010011110001100100001101111212212111112121222112222111121212112122121122111121122111221122222212221111111111111111111111", "positions_angstrom": [[5.882, 0.917, 14.574], [8.5, 10.456, 12.145], [5.527, 8.408, 14.0], [2.417, 7.53, 9.589], [8.864, 7.868, 6.416], [3.095, 1.071, 17.582], [1.611, 6.784, 10.781], [5.533, 2.681, 6.754], [7.373, 4.471, 6.114], [2.384, 2.802, 8.97], [2.76, 0.174, 12.331], [9.132, 3.885, 10.278], [5.146, 5.226, 11.862], [10.433, 10.126, 8.645], [2.901, 8.845, 10.409], [8.735, 1.211, 9.847], [9.784, 6.842, 9.925], [3.307, 1.718, 9.767], [8.27, 7.337, 9.464], [9.747, 3.645, 5.465], [7.304, 3.575, 8.558], [9.928, 2.061, 5.845], [6.316, 6.282, 12.228], [7.978, 6.677, 15.416], [4.35, 5.27, 8.874], [6.373, 3.944, 7.264], [10.304, 2.105, 11.744], [0.784, 9.171, 7.633], [3.167, 4.187, 8.755], [0.111, 6.39, 11.254], [9.657, 6.824, 12.494], [6.188, 0.344, 5.735], [8.029, 0.079, 7.58], [1.421, 7.861, 8.318], [0.054, 3.515, 10.894], [2.064, 2.247, 7.506], [4.922, 0.519, 8.088], [6.129, 2.354, 11.916], [10.311, 8.581, 6.496], [8.949, 4.845, 6.247], [3.718, 6.763, 8.953], [1.733, 6.64, 14.133], [4.609, 4.607, 15.158], [8.418, 4.601, 9.047], [4.754, 1.005, 9.636], [1.906, 10.106, 6.949], [2.13, 1.106, 6.373], [8.837, 1.347, 11.438], [5.07, 1.144, 6.588], [5.334, 5.141, 7.605], [3.694, 9.595, 11.598], [2.786, 9.059, 14.565], [5.853, 1.974, 10.359], [7.559, 5.875, 9.493], [7.746, 10.481, 5.975], [3.649, 1.097, 5.789], [9.071, 6.394, 5.742], [5.097, 5.012, 10.26], [5.515, 3.716, 12.389], [9.815, 1.931, 7.474], [0.899, 1.515, 5.374], [4.924, 10.236, 10.66], [9.45, 4.824, 7.804], [9.256, 0.728, 8.413], [8.181, 7.773, 7.902], [7.981, 8.925, 5.535], [0.443, 4.819, 11.707], [7.77, 2.407, 12.103], [8.751, 1.072, 5.258], [1.415, 8.171, 14.538], [7.622, 8.42, 10.364], [1.045, 3.049, 9.76], [4.832, 9.115, 19.421], [6.581, 9.225, 22.849], [4.858, 7.682, 17.991], [8.331, 6.641, 21.75], [4.828, 1.389, 21.747], [3.012, 4.948, 19.088], [4.829, 6.638, 21.751], [6.468, 8.837, 17.544], [6.577, 5.046, 19.147], [0.903, 8.195, 16.074], [8.232, 2.449, 17.627], [1.459, 3.947, 15.609], [1.328, 10.52, 23.218], [6.622, 1.148, 17.73], [-0.416, 5.232, 21.271], [3.226, 3.58, 17.598], [-0.42, 9.227, 22.85], [1.329, 6.639, 21.754], [-0.424, 10.481, 21.266], [1.418, 1.132, 19.672], [4.839, 3.876, 19.447], [3.078, 10.476, 21.263], [-0.42, 3.975, 22.852], [6.581, 2.502, 21.46], [1.327, 2.826, 23.275], [4.869, 6.398, 19.59], [7.925, 6.512, 13.38], [4.722, 8.709, 12.56], [8.197, 6.368, 19.646], [8.331, 8.076, 23.277], [-0.368, 1.57, 17.589], [4.829, 10.517, 23.22], [6.751, 10.187, 19.097], [-0.419, 7.758, 21.46], [10.023, 6.741, 17.769], [0.996, 4.041, 18.581], [8.328, 10.518, 23.224], [3.065, 10.315, 19.182], [8.331, 1.39, 21.749], [3.08, 9.225, 22.848], [-0.364, 0.172, 19.142], [1.329, 8.079, 23.278], [4.758, 1.146, 19.592], [0.293, 9.106, 13.75], [6.582, 10.475, 21.264], [3.079, 7.751, 21.462], [8.792, 9.289, 15.964], [3.109, 6.424, 17.69], [3.321, 9.011, 17.376], [3.426, 10.416, 15.837], [-0.421, 2.509, 21.457], [1.488, 2.686, 17.005], [1.356, 6.36, 19.634], [6.581, 7.752, 21.46], [8.327, 5.267, 23.221], [1.414, 7.593, 17.818], [5.306, 9.86, 14.818], [8.641, 9.281, 18.774], [4.83, 2.825, 23.274], [3.076, 5.224, 21.268], [9.991, 5.302, 19.187], [8.445, 3.941, 18.957], [6.577, 5.226, 21.266], [3.079, 2.502, 21.46], [4.828, 5.267, 23.224], [3.078, 3.974, 22.851], [8.331, 2.826, 23.277], [1.327, 1.391, 21.746], [4.832, 1.565, 15.626], [4.83, 8.076, 23.274], [6.58, 3.973, 22.849], [1.329, 5.268, 23.23], [6.46, 5.039, 15.688], [1.956, 1.169, 15.331], [5.612, 1.19, 12.962], [6.441, 6.286, 17.497], [1.198, 9.236, 18.92], [2.807, 4.871, 14.196], [6.343, 3.735, 17.43], [8.511, 2.827, 14.262], [7.548, 4.632, 13.95], [9.071, 10.08, 14.197], [2.221, 3.12, 13.168], [7.122, 8.58, 13.486], [1.462, 1.408, 13.379], [6.725, 9.385, 11.62], [5.342, 7.188, 14.978], [3.741, 5.558, 12.536], [8.25, 7.82, 17.117], [7.449, 1.102, 14.774], [8.452, 3.512, 16.055], [9.985, 1.365, 14.14], [4.839, 2.402, 17.961], [8.353, 1.166, 19.63]]}, "run_times": ["melt and quench of 2 cells with the learned potential PET-MAD, 64 runs (166 atoms): 2,265 to 5,915 s each on 4 vCPUs (AMD EPYC, Intel Xeon).", "r²SCAN relaxation, 128 runs (166 atoms): 116 to 1,186 s each on 16 vCPUs (AMD EPYC, Intel Xeon).", "HSE06 single point, 4 runs (166 atoms): 663 to 795 s each on 16 vCPUs (AMD EPYC, Intel Xeon)."]}